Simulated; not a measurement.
{"formula": "Ca2ZnSi2O7", "space_group": "P-42_1m", "property": "relaxed structure and ground state", "method": {"name": "PBE", "program": "dft", "in_general": "The crystal is relaxed with density functional theory in a plane-wave PAW code, using PBE, a GGA functional, with spin. DFT starts from a learned potential's guess (PET-MAD or PET-OMat) where that lies near the starting structure, and from the starting structure too where the guess goes far. A few collinear magnetic orders are tried wherever a moment survives, and the relaxation keeps the starting symmetry unless such an order lowers it. All this is at 0 K, for perfectly ordered crystals, without zero-point energy, spin–orbit coupling, a Hubbard U or long-range dispersion forces."}, "values": {"volume_Å3_per_atom": 13.13, "density_g_per_cm3": 3.31, "formation_energy_eV_per_atom": -2.736, "band_gap_eV": 4.08, "least_direct_gap_eV": 4.36, "magnetic_order": "none"}, "structure": {"cell": {"a": 7.895, "c": 5.056}, "sites": [["Ca", "4e", 0.17, 0.67, 0.4985], ["Zn", "2a", 0, 0, 0], ["Si", "4e", 0.3591, 0.8591, 0.0661], ["O", "2c", 0, 0.5, 0.8155], ["O", "4e", 0.3575, 0.8575, 0.7476], ["O", "8f", 0.0826, 0.1855, 0.7791]], "relaxed_in": "PBE", "starting_structure": "a measured one from the Crystallography Open Database", "before_relaxation": {"space_group": "P-42_1m", "cell": {"a": 7.828, "c": 5.014}, "sites": [["Ca", "4e", 0.1678, 0.6678, 0.4939], ["Zn", "2a", 0, 0, 0], ["Si", "4e", 0.3607, 0.8607, 0.0606], ["O", "2c", 0, 0.5, 0.8229], ["O", "4e", 0.36, 0.86, 0.7449], ["O", "8f", 0.0818, 0.1885, 0.7847]]}}, "measured": ["Measured at an unlisted temperature: a = 7.828 Å and c = 5.014 Å (Louisnathan, Zeitschrift für Kristallographie 130, 427, 1969; COD 9008187). The relaxed volume is 2.6% larger. In the measured cell, the relaxed fractional coordinates put every atom within 0.04 Å of its measured place."], "notes_on_the_results": {"notes": ["Relaxed Ca₂ZnSi₂O₇: space group P-42_1m, 24 atoms in the primitive cell, 13.13 Å³ per atom, 3.31 g/cm³", "Neighbours: Ca has 8 O at 2.41 to 2.77 Å. Zn has 4 O at 1.95 Å [ZnO₄ tetrahedron]. Si has 4 O (1 at 1.61, 2 at 1.64 and 1 at 1.68 Å) [SiO₄ tetrahedron, angles 101 to 118°]. O1 has 2 Si at 1.68 Å (138° apart) and 2 Ca at 2.48 Å. O2 has 1 Si at 1.61 Å and 3 Ca (1 at 2.44 and 2 at 2.77 Å). O3 has 1 Si at 1.64 Å, 1 Zn at 1.95 Å (Si–O–Zn 116°) and 2 Ca at 2.41 and 2.70 Å. The shortest Ca–Si distance is 3.04 Å, Zn–Si 3.06 Å, Si–Si 3.15 Å, Ca–Ca 3.80 Å and Ca–Zn 3.87 Å.", "Formation energy: −2.736 eV per atom, from fcc Ca (space group Fm-3m), hcp Zn (space group P6_3/mmc), Si (space group Fd-3m) and O₂ molecules.", "Magnetism: no moments survive from a start with parallel spins.", "Band gap (PBE): 4.08 eV, indirect, from Z to Γ. The least direct gap is 4.36 eV, at Γ."]}, "run_times": {"this_calculation": ["The learned potential PET-MAD, first guess at the structure, which DFT may not use (24 atoms): 10 s on 4 vCPUs (Intel Xeon).", "PBE single point, 2 runs (24 atoms): 25 s (45 k-points, spin-polarised) and 26 s (128 k-points) on 4 vCPUs (Intel Xeon).", "PBE relaxation (24 atoms, 45 k-points, 7 steps): 19 s on 4 vCPUs (Intel Xeon).", "PBE single point with band energies, 2 runs (24 atoms, 45 k-points): 19 s (bands at 13 k-points) and 35 s (bands at 38 k-points) on 4 vCPUs (Intel Xeon).", "Together these used 8.9 vCPU-minutes."]}}